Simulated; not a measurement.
{"formula": "RbZn(HSeO3)2Cl", "space_group": "P2/c", "property": "point defect", "of": {"defect": "interstitial O"}, "method": {"name": "r²SCAN supercell at one k-point, searched from several starting structures in PBEsol, relaxed in VASP, given its energies by single points in our DFT code, corrected for its size, and set against HSE06's band edges", "program": "VASP 6.6.1 for the supercells' structures, with our DFT code for their energies, our DFT code for the band edges and the permittivity, and pydefect 0.10.1 for the correction", "known_error": "This sort of defect wasn't checked systematically, but donors' levels deeper than 0.1 eV were 0.4 eV from measured ones on average, and anion vacancies' 0.6 eV, and localised holes were up to 0.8 eV too deep; formation energies were 0.5 eV off for Schottky and Frenkel pairs, nearly all in halides, and a like calculation of neutral oxygen vacancies was 0.8 eV off. All those tests but the oxygen vacancies' had VASP's energies for the supercells, and not our DFT code's. The cells weren't relaxed again in our DFT code, which would usually change the energies only slightly."}, "notes": ["Charges from +2 to −2 were calculated, in a supercell of 104 atoms whose images lie 12.3 Å apart. There, at one mean-value k-point, away from Γ, VASP relaxed 18 defect structures with PBEsol, and then, with r²SCAN, the best at each charge that the defect held. A relaxation stops, often at its first step in the second functional, once it is predicted to gain under 4 meV more in the first or 8 meV in the second, and that gain is counted. One that runs out of steps may have up to 50 meV left. The size correction (after Kumagai and Oba) uses a static permittivity of 4.5 to 8.0 by axis.", "The remaining notes are on the crystal's structure and ground state.", "The gap in r²SCAN is typically 20 to 30% too narrow, by our tests."], "caution": "Some of these results are doubtful; see the notes after them.", "values": {"host_band_gap_eV": 5.9, "stable_charges": [2, 1, 0, -1, -2], "transition_levels": [{"charges": "+2/+1", "above_valence_band_eV": 0.88, "below_conduction_band_eV": 5.02}, {"charges": "+1/0", "above_valence_band_eV": 1.07, "below_conduction_band_eV": 4.83}, {"charges": "0/-1", "above_valence_band_eV": null, "below_conduction_band_eV": null}, {"charges": "-1/-2", "above_valence_band_eV": 3.35, "below_conduction_band_eV": 2.56, "kind": "hole localised at the defect"}], "formation_energy_with_fermi_level_at_valence_band_top_eV": {"+2": 0.43, "+1": 1.31, "0": 2.38, "-1": 4.4, "-2": 7.75}, "formation_energy_with_fermi_level_in_mid_gap_eV": null, "growth_for_these_energies": {"favours_the_defect": "most", "chemical_potentials_from_elements_at_0_K_eV": {"O": -1.1}, "in_equilibrium_with": ["O₂ gas at 1000 K and 1 bar"]}, "opposite_growth": {"chemical_potentials_from_elements_at_0_K_eV": {"O": -1.2}, "in_equilibrium_with": ["elemental Se", "solid ZnSeO₃ from the Materials Project", "solid RbCl from the Materials Project", "solid ZnSeO₃·2H₂O (structure by analogy)"], "adds_to_formation_energy_eV": 0.1}, "unpaired_electrons": {"+2": 2, "+1": 1, "0": 0, "-1": 1, "-2": 0}}, "structure": {"cell": {"a": 6.426, "b": 6.157, "c": 10.733, "beta": 103.28}, "sites": [["Rb", "2e", 0, 0.1628, 0.25], ["Zn", "2f", 0.5, 0.5605, 0.25], ["H", "4g", 0.0687, 0.341, 0.589], ["Se", "4g", 0.2954, 0.311, 0.9886], ["Cl", "2f", 0.5, 0.9338, 0.25], ["O", "4g", 0.0326, 0.2155, 0.926], ["O", "4g", 0.2463, 0.4523, 0.1157], ["O", "4g", 0.3135, 0.491, 0.3835]], "relaxed_in": "r²SCAN", "starting_structure": "a measured one from the Crystallography Open Database"}, "ground_state": {"method": "r²SCAN", "program": "our DFT code", "energy_above_hull_meV_per_atom": 0, "magnetic_order": "none"}, "notes_on_the_results": {"notes": ["Aligned by the mean electrostatic potential, HSE06's valence-band top lies 0.60 eV below r²SCAN's, and its conduction-band bottom 0.39 eV above r²SCAN's, whose gap is 4.92 eV with the supercell's settings. Unless it is said below, a deep level stays put while those edges move, so its depth changes by that edge's shift.", "The formation energies and levels are from single points in our DFT code with r²SCAN, at the same k-point, on the structures that VASP relaxed: the perfect cell's and the defect's at charges of +2, +1, 0, −1 and −2, and also as the trapped hole distorts it. The elements' energies are our DFT code's too, as the chemical potentials are. The structures, the spins, the orbitals that decide which states count and the relaxation that follows a capture are VASP's. So are r²SCAN's own gap and band edges above, and the energy by which the perfect crystal traps a carrier, which therefore compares only roughly with the energies here.", "The level (0/−1) isn't settled, since if the localised hole comes out too deep, it comes out too near the valence band. The crossing (0/−2) doesn't depend on that, and lies 2.68 eV above the valence-band top. At the level (−1/−2) the hole is localised on a pair of O that were 4.12 Å apart. Its energy is taken from the orbital that it empties, in the distorted cell with that orbital filled, since r²SCAN would spread it out, and moves with the valence-band top from r²SCAN to HSE06. In our tests holes that spread this far over their neighbours came out 0.2 to 0.3 eV too deep in a cell of the usual size.", "At a charge of −2, it has 1 Se at 1.64 Å, and one Cl atom has moved 0.8 Å away from it. At a charge of 0, it has 1 H at 1.00 Å. At a charge of +1, with one unpaired electron and 95% of the atoms' spin on two O, it has 1 O at 1.31 Å. At a charge of +2, with two unpaired electrons and 94% of the atoms' spin on two O, it has 1 O at 1.23 Å, and one H atom has moved 0.9 Å away from it. At a charge of −1 the defect has the localised hole. It is shared by two O, which close from 4.12 to 3.70 Å and hold 28% and 27% of its orbital.", "From its element at 0 K, whatever else that would form, it costs 1.10 eV less.", "The following capture's numbers are only for information, and aren't settled, since the carrier is loosely trapped, and in GaN such a one's emission came out 0.8 eV too low. At a charge of −1 the defect can capture an electron from the conduction-band bottom, which frees 2.56 eV. The atoms then move, by 5.6 amu^½ Å in mass-weighted distance, and give 1.62 eV to phonons, so the emission peaks at 0.94 eV. Of that relaxation, 0.50 eV is the correction for the cell's size, mostly for the ions' polarisation beyond it. The motion and its forces are only those within the cell. By the forces that set off that motion, the phonons' mean energy is 82 meV, and so the Huang–Rhys factor is 20. That makes the band 0.86 eV wide at half its height in the cold, and 0.89 eV at 300 K. The two states' parabolas cross 0.13 eV up, which is the classical barrier to capture without light. Any error in HSE06's gap passes into these energies.", "By this method a hole also traps itself in the perfect crystal, by 0.80 eV, so no more than the rest of its depth binds it to the defect.", "These numbers aren't settled, and are only for information. Counted from the valence-band top, the runs put the level (0/−1) at 2.02 eV.", "Cl₂, H₂ and O₂ are taken as no richer than at 1000 K and 1 bar, and all else is at 0 K. With the Fermi level less than 2.03 eV below the conduction-band bottom its energy is below zero, so it would form until it had pushed the Fermi level back.", "By this method, the last hole at a charge of +2 is bound hardly more deeply, if at all, than one that traps itself in the perfect crystal, which gains 0.80 eV with its self-interaction avoided. So it may belong or pass to the host, and that charge may not be stable. The charge +1 is stable by only 0.10 eV, which is within this method's error, so it may not be stable at all. Each charge's spin was chosen at a k-point that splits degenerate levels, and in PBEsol unless another came close there, so a higher one may be the true one. Only its likeliest places were calculated, so a lower one may have been missed. Only the nearest neighbours are listed, so longer bonds may be left out. HSE06 often makes so wide a gap too narrow, by a few tenths of an eV or, in the widest, by over 2 eV, so levels may lie further from one edge or both than is given, and one just inside the true gap may be missed. The edges' error also passes into the formation energies of charged states, and of those with a shallow or localised carrier.", "At one or more charges, the potentials at the distant atoms, on which the correction for the supercell's size is aligned, disagree among themselves. So that correction is unusually uncertain there, and the values that it's likeliest to spoil aren't given."]}, "run_times": {"this_property": ["Our DFT code, r²SCAN single point (26 atoms, 24 k-points): 14 s on 4 vCPUs (Intel Xeon).", "Our DFT code, HSE06 single point with band energies (26 atoms, 12 k-points, bands at 1 k-point): 61 s on 16 vCPUs (Intel Xeon).", "Our DFT code, r²SCAN single point with band energies (26 atoms, 48 k-points, bands at 4 k-points): 13 s on 16 vCPUs (Intel Xeon).", "Our DFT code, r²SCAN DFPT Γ-point phonons, permittivity and Born charges with their ground state (26 atoms, 24 k-points, further k-points of its own for the field's response): 77 s on 16 vCPUs (Intel Xeon).", "pydefect, finite-size charge corrections, 23 runs: 2 to 5 s each on 4 vCPUs, summing to 69 s.", "Our DFT code, r²SCAN single point, 7 runs (1 k-point): from 35 s (105 atoms, charged cell) to 3.3 min (105 atoms, spin-polarised, charged cell) on 4 vCPUs (Intel Xeon), summing to 8.7 min.", "Our DFT code, r²SCAN single point with band energies (26 atoms, 48 k-points, bands at 14 k-points): 56 s on 4 vCPUs (Intel Xeon).", "Its runs, timed or not, include those on the perfect crystal, and any on an element, but not those behind its hull of competing phases."]}}